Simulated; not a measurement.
{"formula": "Bi2Se3", "space_group": "R-3m", "property": "a calculation that gave no result", "of": {"calculation": "a search for hops corrected by DFT", "settings": {"ion": "Se", "by": "interstitial", "charge": 0, "directions": 1}}, "method": {"name": "a search for hops corrected by DFT, for the crystal as relaxed in r²SCAN+rVV10", "program": "UPET 0.3.1, and the DFT code"}, "notes": ["The remaining notes are on the crystal's structure and ground state.", "Without spin–orbit coupling, the gap in r²SCAN+rVV10 of a compound of Pb, Bi or Po can be far wider than the real one, as it is in PbTe and Bi₂Te₃.", "With spin–orbit coupling a gap in r²SCAN+rVV10 is usually too narrow, so it needn't be nearer the real one than the gap without."], "structure": {"cell": {"a": 4.144, "c": 29.347}, "sites": [["Bi", "6c", 0, 0, 0.3992], ["Se", "3a", 0, 0, 0], ["Se", "6c", 0, 0, 0.2145]], "relaxed_in": "r²SCAN+rVV10", "starting_structure": "a measured one from the Crystallography Open Database"}, "ground_state": {"method": "r²SCAN+rVV10", "program": "dft", "energy_above_hull_meV_per_atom": 0, "magnetic_order": "none"}, "notes_on_the_results": {"notes": ["No barrier is given for interstitial Se in a neutral cell, since one candidate hop's saddle wasn't reached or wasn't sought, and the learned potential's rough energy halfway along it leaves open that this hop gives a lower path. The search ran in the learned potential PET-MAD, in a supercell of 80 atoms that repeats every 13.7 Å, with the crystal's lattice held. The supercell is neutral, but its interstitial may pass charge to the crystal's bands, and a real one may be charged. As the potential relaxes it, without DFT, the interstitial can rest in several forms. Form A is a pair of Se atoms 2.36 Å apart that share one Se2 site. Form B, which is 0.75 eV higher, is a pair of Se atoms 2.35 Å apart that share one Se1 site. Energies are counted from the interstitial's lowest form, and the potential's values, with the same correction for the cell's size, are in brackets. Those, and the lengths of the hops, come from structures that the potential relaxed and DFT didn't. The interstitial's hop calculated in r²SCAN+rVV10 is one from form A to form A, in which 3 atoms move together, by 1.78, 1.23 and 1.22 Å, with its saddle at 0.33 eV (0.38). The potential's own energies, on structures that it relaxed and DFT didn't, give 0.38 eV. Taken as they stand, DFT's give a path along a, or along a like direction in a separate row at 0.33 eV, which includes −0.01 eV for the cell's size, from structures that the potential relaxed and DFT didn't. That figure fails a check, so it may be far off, and doesn't count as a value. For such a defect a potential can be much farther from DFT than for a simple ion in a salt. In the supercell the potential has 0.38 eV for the saddle that limits its own easiest path, and on the same structures, with no atom moved, a second potential, PET-OMat, has 0.26 eV."]}, "run_times": {"this_calculation": ["The learned potential PET-MAD, relaxations and nudged elastic bands for an interstitial's hops (81 atoms, at least 23 paths, minima and saddles relaxed again with 321 atoms): 78 min on 16 vCPUs (Intel Xeon).", "The learned potential PET-MAD, finite-difference Hessian to precondition DFT's steps, 2 runs (81 atoms): 74 s each on 4 vCPUs (AMD EPYC).", "r²SCAN+rVV10 single point, 4 runs (81 atoms, 4 k-points, spin-polarised): 4.7 to 8.4 min each on 16 vCPUs (AMD EPYC), summing to 26 min.", "Together these used 28 vCPU-hours."]}}